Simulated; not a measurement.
{"formula": "MgZr6Zn2", "space_group": "C2/m", "property": "relaxed structure and formation energy", "method": {"name": "r²SCAN", "program": "dft", "known_error": "On alloys and other crystals with few anions or none in our tests, it missed measured formation enthalpies by 0.05 eV per atom and volumes by 1.5% on average. Its competing phases and elements may have used any of our builds. Put on one zero, their energies agreed within 0.13 meV per atom in nine of ten, but about one magnetic run in fifty ended in another state."}, "notes": ["A learned potential took the relaxation's first steps, and DFT finished it. No distortion of lower symmetry was looked for, except any that an order of spins or orbitals brings, so the crystal may be unstable against one.", "The hull is built from a list of measured and predicted phases of these elements, in the same method. Most of those were relaxed by a learned potential and then loosely by DFT, which in a few left the potential's cell as it was.", "In our tests the cohesive energies of 22 transition metals missed by 0.4 eV per atom on average, and a compound carries its elements' errors in proportion.", "The states at the Fermi level are averaged over about 0.1 eV.", "A label such as Zr1 counts that element's sites, in the structure's order.", "The formation energy is relative to hcp Mg, ω-Zr (lower in r²SCAN than its usual form) and hcp Zn.", "Our list of phases has no other structure of this formula, so none was compared."], "structure": {"cell": {"a": 11.566, "b": 3.219, "c": 10.534, "beta": 106}, "sites": [["Mg", "2a", 0, 0, 0], ["Zr", "4i", 0.0275, 0, 0.3495], ["Zr", "4i", 0.3116, 0, 0.4029], ["Zr", "4i", 0.3197, 0, 0.121], ["Zn", "4i", 0.3631, 0, 0.8154]], "relaxed_in": "r²SCAN", "before_relaxation": {"source": "a calculated one from the Alexandria database", "space_group": "C2/m", "cell": {"a": 11.611, "b": 3.218, "c": 10.616, "beta": 106.65}, "sites": [["Mg", "2a", 0, 0, 0], ["Zr", "4i", 0.0258, 0, 0.3494], ["Zr", "4i", 0.3132, 0, 0.4054], ["Zr", "4i", 0.3211, 0, 0.1206], ["Zn", "4i", 0.3615, 0, 0.8122]]}}, "values": {"formation_energy_eV_per_atom": -0.061, "energy_above_hull_meV_per_atom": 87, "cohesive_energy_eV_per_atom": 4.37, "band_gap_eV": 0.0, "states_at_fermi_level_per_eV_per_atom": 0.87, "unenhanced_sommerfeld_coefficient_mJ_per_K2_per_mol_of_atoms": 2.04, "density_g_per_cm3": 6.19, "volume_Å3_per_atom": 20.94, "magnetic_order": "none", "dimensions_of_bonding": 3, "is_polar": false, "nearest_neighbours_Å": {"Mg–Zn": 2.68, "Zr–Zn": 2.88, "Zr–Zr": 3.0}, "neighbours": {"Mg": "4 Zn at 2.68 Å, 4 Zr at 3.17 Å and 2 Mg at 3.22 Å", "Zr1": "2 Zn at 2.90 Å and 10 Zr at 3.15 to 3.40 Å", "Zr2": "10 Zr at 3.00 to 3.23 Å and 2 Zn at 3.07 Å [anticuboctahedron]", "Zr3": "4 Zn (2 at 2.88, 1 at 3.39 and 1 at 3.54 Å), 7 Zr at 3.00 to 3.31 Å and 2 Mg at 3.17 Å", "Zn": "2 Mg at 2.68 Å, 8 Zr at 2.88 to 3.54 Å and 2 Zn at 3.22 Å [distorted anticuboctahedron]"}, "lowest_mixture_of_other_formulas": [{"formula": "ZrZn", "space_group": "Pm-3m", "share_of_atoms": 0.444, "formation_energy_eV_per_atom": -0.322, "structure_is_from": "the Materials Project"}, {"formula": "Zr", "share_of_atoms": 0.333}, {"formula": "MgZr", "space_group": "P4/nmm", "share_of_atoms": 0.222, "formation_energy_eV_per_atom": -0.023, "structure_is_from": "OQMD"}], "energy_above_that_mixture_meV_per_atom": 87}, "notes_on_the_results": {"notes": ["No lower state came from starting with parallel or opposed spins."]}, "run_times": {"relaxation_and_ground_state": ["The learned potential PET-MAD, first guess at the structure, which DFT may not use (9 atoms): 11 s on 4 vCPUs (Intel Xeon).", "r²SCAN single point, 3 runs (9 atoms): from 8 s (192 k-points, light settings) to 10 s (60 k-points, spin-polarised) on 4 vCPUs (AMD EPYC), summing to 26 s.", "r²SCAN single point, 14 runs: from 6 s to 25 s (both of those: 9 atoms, 192 k-points, spin-polarised, light settings) on 16 vCPUs, summing to 3.2 min.", "r²SCAN relaxation (9 atoms, 225 k-points, 9 steps): 16 s on 16 vCPUs (AMD EPYC).", "r²SCAN single point with band energies (9 atoms, 240 k-points, bands at 327 k-points): 13 s on 16 vCPUs (AMD EPYC).", "Together these used 62 vCPU-minutes."]}}